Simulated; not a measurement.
{"formula": "Pd6Ga2Sb", "space_group": "P-62m", "property": "optical response and colour of a metal", "method": {"name": "r²SCAN", "program": "dft", "known_error": "In our tests on 21 metals, its reflectance near 633 nm missed the measured one by 4 percentage points in the median, but by 19 to 28 in copper, TiN and AuAl₂, and in an earlier test by 38 in VN."}, "notes": ["The spectrum is that of independent particles, without local fields or spin–orbit coupling. The free electrons' damping isn't calculated, but taken as 0.1 eV. The transitions between bands are smeared by 0.1 eV, and their lifetimes, which would smooth peaks and dips, are left out.", "A reflectance is a flat surface's at normal incidence, and the colour is that of its mirror reflection in daylight. They and ε are means over polarisations. The film is free-standing and has that mean ε, and the sunlight is AM1.5G. The sphere is far smaller than the wavelength, and a value for a range is a mean over photon energy.", "The lowest plasmon is taken as the first energy at which ε₁ rises through zero with an ε₂ under 2, or under 5 if that zero is sharp."], "values": {"unscreened_plasma_energy_of_free_electrons_eV": 5.03, "least_unscreened_plasma_energy_over_polarisations_eV": 4.88, "polarisation_of_plasmon_and_onset": "none, as they are those of the mean ε", "lowest_plasmon_eV": null, "interband_onset_eV": null, "reflectance_percent": {"450 nm": 54, "550 nm": 57, "633 nm": 54, "650 nm": 54}, "permittivity_at_633_nm": {"ε1": -0.08, "ε2": 20}, "interband_ε2": {"0.5 eV": 58, "0.75 eV": 29, "1 eV": 19, "1.25 eV": 21, "1.5 eV": 21, "2 eV": 20, "3 eV": 9.6, "5 eV": 6.8}, "plasmonic_quality_−ε1/ε2_at_633_nm": 0.0, "colour_CIELAB": {"L*": 80, "a*": -3, "b*": 3, "C*": 4}, "sunlight_absorbed_by_an_opaque_piece_percent": 41, "daylight_through_a_10_nm_film_percent": 22, "width_of_hyperbolic_range_eV": 0.0, "absorption_of_a_small_sphere_in_water_um2_per_um3": {"400 to 700 nm": 18, "700 to 1350 nm": 6.8}, "mean_interband_ε2_from_800_to_2500_nm": 27}, "structure": {"cell": {"a": 7.005, "c": 3.35}, "sites": [["Pd", "3f", 0.2911, 0, 0], ["Pd", "3g", 0.6125, 0, 0.5], ["Ga", "2c", "1/3", "2/3", 0], ["Sb", "1b", 0, 0, 0.5]], "relaxed_in": "r²SCAN", "starting_structure": "a calculated one from the Alexandria database"}, "ground_state": {"method": "r²SCAN", "program": "dft", "energy_above_hull_meV_per_atom": 54, "magnetic_order": "none"}, "notes_on_the_results": {"notes": ["The free electrons' plasma energy is 5.03 eV (4.9 across c and 5.3 along c). The mean ε₁ first rises through zero at 1.66 eV, but with an ε₂ of 21 that is too damped to count as a plasmon. The mean ε has no plasmon up to 24 eV.", "The mean ε₂ of the transitions between bands is already over 1 at 0.3 eV, the lowest energy that is looked at, so no onset is given.", "At 633 nm, by axis, ε is −4.5 + 22i across c and 8.8 + 16i along c. Depending on the polarisation, it reflects 60% across c and 44% along c, a contrast of 15 points by the unrounded values.", "The absorption of a small sphere of it in water has no strong, clear peak between 0.5 and 5 eV, but rises to 67 μm² per μm³ by 5 eV. The sphere's plasmon needs ε₁ near −3.5 and a small ε₂.", "From 3.09 eV to 5.58 eV, ε₁ is negative for one polarisation and positive for another, and that is the widest of several such stretches. But to count as hyperbolic it has to be larger in size than ε₂ in both, and no such range is 0.05 eV wide. Within that stretch it comes nearest at 4.17 eV, where ε is −0.90 + 7.9i across c and 0.82 + 7.0i along c."]}, "run_times": {"this_property": ["r²SCAN single point with independent-particle optics (9 atoms, 468 k-points, 150 bands, k·p interpolation between the k-points): 2.1 min on 4 vCPUs (AMD EPYC)."]}}